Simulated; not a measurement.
{"kind": "a ferroelectric domain wall in a random alloy", "material": "Al₀.₆₆₇Mg₀.₂₂₂Ta₀.₁₁₁N", "phase": "wurtzite (P6₃mc), whose non-polar parent has flat hexagonal layers. That phase is assumed, and needn't be the stable one, nor switch in practice", "condition": "on its own relaxed lattice", "wall": "180° wall on (10-10), the zigzag inversion boundary IDB*", "method": "Plane-wave PAW DFT at 0 K, with no applied field and no zero-point energy, in the DFT code, whose builds are named with the runs below. The main method is r²SCAN+rVV10, on whose forces the structures were relaxed. The periodic cell has 216 sites and two walls, and is 25 Å long. It holds one random arrangement (number 1), with the guests spread evenly over the planes, and its lattice is the single domain's, relaxed in the host's shape. The wall's energy is the mean of four walls, from two cells in which the domains have changed places, so that the alloy's local preference for either domain cancels. One wall was then put at four places, 2.8 Å apart, which climbing elastic bands join, with the wall held flat, so that all the rows of atoms in one plane reverse together. A wall that moves row by row meets lower barriers. The learned potential PET-MAD proposed starts and steps. It relaxed 6 shaken copies of each single domain, 11 of each place of the wall and several starting paths for each band, and DFT tried the lowest. A copy of a single domain in which a row had reversed wasn't counted, though in a rich alloy one can be lower. The values in r²SCAN, PBEsol, LDA and HSE06 are single points on the main method's structures, stretched as each one's lattice of the pure host is, which tend to agree better than separate relaxations would. In a rich alloy the pure host's stretch leaves the other methods under stress. The DFT code's energies are on a shifted 2×2×1 k-mesh, at a cutoff of 540 eV (510 in HSE06). Its search for lower electronic states was on for each of those points, which were closed shells, without spin.", "numerical_checks": "One arrangement in a small cell is only a sample. Along one series of AlScN the wall's energy strayed from a smooth trend by up to about 20%. Barriers hold only for the cell that is named, since in AlN eight lone defects' effects on one changed by 100% of their mean size, on average, in a cell of twice the area.", "series": ["The 180° wall on (10-10), the zigzag inversion boundary IDB*, in AlN alloyed with Mg and Ta in the ratio 2:1, in arrangement 1, changing the share of its Al that is replaced", "The 180° wall on (10-10), the zigzag inversion boundary IDB*, in AlN with about 33% of its Al replaced, in arrangement 1, changing the guests"], "lab_check": "No measured barrier or binding energy was found, nor any directly measured wall energy, so those are unchecked. The main method met five of six marks on walls' structure and gap, which were set beforehand. At GaN's (10-10) wall one domain's Ga layers lie 7.5 pm along c from the other's N layers, against a measured 8 ± 1 (7% less), and the wall expands by 4.7 pm, against 0 ± 4, which is the miss (1.7% of the planes' spacing; Labat et al., doi:10.1021/acsnano.5b03857). That plane is lower than (11-20), as is seen. The gap there is unchanged within 0.4%, where luminescence suggests a fall of 0.55% (arXiv:1607.04036). That met its mark only barely, so small changes of a gap shouldn't be trusted. In GaN with 31% Sc, the steps between facing columns are 2% larger for the metals, and 15% smaller for N, than those imaged in a film that its authors modelled at that share (arXiv:2312.08645).", "doubts": ["Some of these results are doubtful; see the notes after them."], "wall_energy_mJ_per_m2": {"r²SCAN+rVV10": 206, "r²SCAN": 197, "PBEsol": 196, "LDA": 206, "HSE06": 195}, "mean_barrier_of_the_three_steps_in_both_directions_mJ_per_m2": {"r²SCAN+rVV10": 317, "r²SCAN": 318, "PBEsol": 289, "LDA": 300, "HSE06": 310}, "agreement": "The methods agree on the sign of the wall's energy, and span 5% of the largest value. The methods agree on the sign of the mean barrier to one step of the wall, and span 9% of the largest value.", "frame": "The wall lies in the xy plane, with the domain A above it and B below, and a step moves it upwards, so that B grows. From the non-polar parent, A's cations are shifted against its anions towards +x, and B's towards −x, and at a 90° wall both towards +z as well. A row is a line of atoms along x.", "steps": [{"band": 1, "cations_in_the_rows_that_reverse": {"Al": 8, "Mg": 3, "Ta": 1}, "barrier_upwards_and_downwards_eV": {"r²SCAN+rVV10": [2.35, 1.628], "r²SCAN": [2.358, 1.628], "PBEsol": [2.157, 1.474], "LDA": [2.217, 1.531], "HSE06": [2.294, 1.578]}}, {"band": 2, "cations_in_the_rows_that_reverse": {"Al": 8, "Mg": 3, "Ta": 1}, "barrier_upwards_and_downwards_eV": {"r²SCAN+rVV10": [1.76, 1.731], "r²SCAN": [1.78, 1.755], "PBEsol": [1.649, 1.621], "LDA": [1.673, 1.641], "HSE06": [1.739, 1.726]}}, {"band": 3, "cations_in_the_rows_that_reverse": {"Mg": 3, "Al": 9, "Ta": 2}, "barrier_upwards_and_downwards_eV": {"r²SCAN+rVV10": [1.446, 2.477], "r²SCAN": [1.464, 2.493], "PBEsol": [1.264, 2.284], "LDA": [1.309, 2.323], "HSE06": [1.391, 2.419]}}], "in_r²SCAN+rVV10": {"lattice_Å": {"a": 3.218, "c": 4.977}, "shift_between_the_domains_as_a_share_of_the_pure_host's": 0.907, "wall's_area_in_the_cell_Å2": 96.1, "pure_host's_wall_energy_mJ_per_m2": 257, "bonds_and_charges": {"about": "An ion's neighbours are the counter-ions within 1.27 times the mean of its three shortest bonds.", "in_a_single_domain": {"Al": {"ions_by_number_of_neighbours": {"4": 72}, "shortest_mean_longest_bond_Å": [1.779, 1.904, 2.133], "least_and_most_Bader_charge": [2.47, 2.5]}, "N": {"least_and_most_Bader_charge": [-2.5, -1.75]}, "Mg": {"ions_by_number_of_neighbours": {"4": 24}, "shortest_mean_longest_bond_Å": [1.928, 2.059, 2.223], "least_and_most_Bader_charge": [1.69, 1.7]}, "Ta": {"ions_by_number_of_neighbours": {"4": 11, "5": 1}, "shortest_mean_longest_bond_Å": [1.843, 1.964, 2.399], "least_and_most_Bader_charge": [2.49, 2.59]}}, "within_2.9_Å_of_the_walls": {"Al": {"ions_by_number_of_neighbours": {"4": 32}, "shortest_mean_longest_bond_Å": [1.788, 1.9, 2.069], "least_and_most_Bader_charge": [2.49, 2.51]}, "N": {"least_and_most_Bader_charge": [-2.51, -1.89]}, "Mg": {"ions_by_number_of_neighbours": {"4": 11}, "shortest_mean_longest_bond_Å": [1.968, 2.063, 2.384], "least_and_most_Bader_charge": [1.69, 1.71]}, "Ta": {"ions_by_number_of_neighbours": {"4": 5}, "shortest_mean_longest_bond_Å": [1.839, 1.947, 2.02], "least_and_most_Bader_charge": [2.5, 2.54]}}}}, "gap_on_the_k-mesh,_which_misses_Γ,_in_a_single_domain_and_with_the_walls_eV": {"r²SCAN+rVV10": [2.25, 1.82], "HSE06": [3.07, 2.66]}, "structure_in_r²SCAN+rVV10": {"about": "The atoms within 2.9 Å of the plane where the domains were joined, in Å.", "cell": [[9.953, 0.0, 0.0], [0.0, 9.654, 0.0], [-0.028, 1.57, 25.109]], "atoms": ["Al -0.396 6.432 -1.900", "N 2.749 6.470 -1.795", "Al -0.286 -0.008 -1.834", "N 2.610 -0.147 -1.972", "Al -0.390 3.241 -1.854", "N 2.816 3.289 -1.975", "Al 4.699 6.454 -1.832", "N 7.715 6.284 -1.909", "Mg 4.643 -0.021 -1.797", "N 7.727 0.091 -1.909", "Al 4.713 3.210 -1.870", "N 7.683 3.272 -1.900", "Al 2.131 8.061 -1.017", "N 0.154 8.013 -0.959", "Mg 2.148 1.562 -1.103", "N 0.076 1.642 -1.134", "Ta 2.244 4.844 -0.968", "N 0.255 4.826 -0.956", "Mg 7.220 7.998 -0.909", "N 5.149 7.930 -0.875", "Al 7.215 1.679 -0.961", "N 5.302 1.729 -0.930", "Al 7.084 4.812 -0.990", "N 5.102 4.814 -0.957", "Al 0.247 8.003 0.966", "N 2.237 8.011 0.895", "Mg 0.174 1.626 0.903", "N 2.286 1.518 0.913", "Al 0.308 4.864 1.043", "N 2.282 4.921 0.955", "Al 5.365 8.015 0.937", "N 7.196 8.176 1.121", "Al 5.389 1.631 0.900", "N 7.342 1.629 0.970", "Al 5.319 4.842 0.919", "N 7.198 4.701 0.865", "Ta 2.747 9.660 1.854", "N -0.205 9.537 1.944", "Mg 2.723 3.197 1.905", "N -0.222 3.349 1.956", "Al 2.842 6.460 1.878", "N -0.153 6.437 1.854", "Al 7.869 9.684 1.829", "N 4.744 9.721 1.846", "Al 7.865 3.253 1.801", "N 4.831 3.210 1.817", "Mg 7.784 6.400 1.779", "N 4.754 6.420 1.824"]}, "notes_on_the_results": {"doubts": ["As those two cells relaxed, 1 of their 108 rows moved by over a third of a reversal, so the walls aren't all flat."]}, "run_times": ["r²SCAN+rVV10 relaxation of the unit cell, with starts or steps proposed by the learned potential PET-MAD, and its Berry phases (4 atoms): 26 s on 8 vCPUs (AMD EPYC).", "r²SCAN+rVV10 relaxations and elastic bands of a clean wall in the DFT code, with starts or steps proposed by the learned potential PET-MAD (36 atoms): 259 s on 8 vCPUs (AMD EPYC).", "r²SCAN+rVV10 single points, with a search for lower electronic states (36 atoms): 39 s on 8 vCPUs (AMD EPYC).", "r²SCAN+rVV10 relaxations of the alloy's two single domains, in the DFT code, with starts or steps proposed by the learned potential PET-MAD (216 atoms): 1,541 s on 16 vCPUs (Intel Xeon).", "r²SCAN+rVV10 relaxations of the alloy with the wall at one place, in the DFT code, with starts or steps proposed by the learned potential PET-MAD, 5 runs (216 atoms): 331 to 1,201 s each on 16 vCPUs (AMD EPYC, Intel Xeon).", "r²SCAN+rVV10 elastic bands of one step of the wall, in the DFT code, with starts or steps proposed by the learned potential PET-MAD, 3 runs (216 atoms): 1,526 to 2,620 s each on 16 vCPUs (AMD EPYC).", "r²SCAN+rVV10 single points, with a search for lower electronic states (216 atoms): 2,914 s on 16 vCPUs (Intel Xeon).", "r²SCAN relaxation of the unit cell, with starts or steps proposed by the learned potential PET-MAD, and its Berry phases (4 atoms): 22 s on 8 vCPUs (AMD EPYC).", "r²SCAN single points, with a search for lower electronic states (216 atoms): 2,970 s on 16 vCPUs (Intel Xeon).", "PBEsol relaxation of the unit cell, with starts or steps proposed by the learned potential PET-MAD, and its Berry phases (4 atoms): 20 s on 8 vCPUs (AMD EPYC).", "PBEsol single points, with a search for lower electronic states (216 atoms): 764 s on 16 vCPUs (Intel Xeon).", "LDA relaxation of the unit cell, with starts or steps proposed by the learned potential PET-MAD, and its Berry phases (4 atoms): 17 s on 8 vCPUs (AMD EPYC).", "LDA single points, with a search for lower electronic states (216 atoms): 394 s on 16 vCPUs (AMD EPYC).", "HSE06 relaxation of the unit cell, with starts or steps proposed by the learned potential PET-MAD (4 atoms): 19 s on 8 vCPUs (AMD EPYC).", "HSE06 single points, with a search for lower electronic states (216 atoms): 9,403 s on 16 vCPUs (Intel Xeon)."]}